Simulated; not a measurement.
{"formula": "CaPtSb", "space_group": "Pnma", "property": "Raman spectrum", "method": {"name": "harmonic modes at Γ, from force constants by perturbation theory in r²SCAN", "program": "The DFT code, with our own scripts for the modes and their symmetries", "known_error": "In our tests on 8 metals, half of 23 measured Raman lines were met within 2.1%, but three were 13 to 15% off."}, "notes": ["Only a few kinds of bond are examined in naming a mode's motion, so it may also stretch others.", "The lines' areas aren't calculated.", "The k-points can move a metal's low modes far: in our tests a denser mesh raised one by half in one metal, and made a large imaginary one real in another.", "The values leave out spin–orbit coupling."], "caution": "Some of these results are doubtful; see the notes after them.", "structure": {"cell": {"a": 7.367, "b": 4.6, "c": 7.903}, "sites": [["Ca", "4c", 0.0075, 0.25, 0.1982], ["Pt", "4c", 0.3037, 0.25, 0.9153], ["Sb", "4c", 0.1872, 0.25, 0.5908]], "relaxed_in": "r²SCAN", "starting_structure": "a calculated one from the Materials Project"}, "values": {"lines_allowed_by_symmetry": 18, "strongest_line_cm-1": null, "strongest_line_percent_of_area": null, "strongest_line_efficiency_1e-9_per_cm_per_sr": null, "total_efficiency_1e-9_per_cm_per_sr": null, "lines": [{"frequency_cm-1": 63, "symmetry": "B3g", "kinetic_energy_and_motion": "Pt 76%, Sb 24%"}, {"frequency_cm-1": 65, "symmetry": "Ag", "kinetic_energy_and_motion": "Pt 75%, Sb 25%"}, {"frequency_cm-1": 67, "symmetry": "B1g", "kinetic_energy_and_motion": "Pt 75%, Sb 23%"}, {"frequency_cm-1": 74, "symmetry": "Ag", "kinetic_energy_and_motion": "Pt 75%, Sb 24%"}, {"frequency_cm-1": 77, "symmetry": "B2g", "kinetic_energy_and_motion": "Pt 93%"}, {"frequency_cm-1": 94, "symmetry": "B2g", "kinetic_energy_and_motion": "Pt 94%"}, {"frequency_cm-1": 105, "symmetry": "Ag", "kinetic_energy_and_motion": "Sb 63%, Pt 21%, Ca 16%; stretches Pt–Sb"}, {"frequency_cm-1": 130, "symmetry": "B2g", "kinetic_energy_and_motion": "Sb 92%; stretches Pt–Sb"}, {"frequency_cm-1": 132, "symmetry": "B2g", "kinetic_energy_and_motion": "Sb 65%, Ca 28%; stretches Pt–Sb"}, {"frequency_cm-1": 135, "symmetry": "B1g", "kinetic_energy_and_motion": "Ca 43%, Sb 38%, Pt 20%; stretches Pt–Sb"}, {"frequency_cm-1": 149, "symmetry": "Ag", "kinetic_energy_and_motion": "Ca 75%, Sb 19%"}, {"frequency_cm-1": 156, "symmetry": "B3g", "kinetic_energy_and_motion": "Sb 56%, Ca 27%, Pt 17%; stretches Pt–Sb"}, {"frequency_cm-1": 160, "symmetry": "Ag", "kinetic_energy_and_motion": "Sb 53%, Ca 25%, Pt 22%; stretches Pt–Sb"}, {"frequency_cm-1": 183, "symmetry": "B3g", "kinetic_energy_and_motion": "Ca 73%, Sb 20%"}, {"frequency_cm-1": 193, "symmetry": "B2g", "kinetic_energy_and_motion": "Ca 92%"}, {"frequency_cm-1": 198, "symmetry": "Ag", "kinetic_energy_and_motion": "Ca 82%, Sb 16%"}, {"frequency_cm-1": 210, "symmetry": "B1g", "kinetic_energy_and_motion": "Ca 55%, Sb 40%; stretches Pt–Sb"}, {"frequency_cm-1": 214, "symmetry": "B2g", "kinetic_energy_and_motion": "Ca 73%, Sb 27%"}], "optical_modes_by_where_symmetry_allows_them": {"Raman": "6Ag + 3B1g + 6B2g + 3B3g", "infrared": "5B1u + 2B2u + 5B3u", "neither Raman nor infrared": "3Au"}}, "ground_state": {"method": "r²SCAN", "program": "dft", "energy_above_hull_meV_per_atom": 0, "magnetic_order": "none"}, "notes_on_the_results": {"notes": ["In r²SCAN the crystal has no gap, so any laser would be in resonance.", "A separate calculation of its harmonic spectrum, by frozen waves, found no imaginary mode at its own wavevectors.", "The remaining notes are on the crystal's structure and ground state.", "Learned potentials relaxed some other structures of this formula and put them higher, and DFT didn't calculate them, so one may still be lower."]}, "run_times": {"this_property": ["r²SCAN DFPT Γ-point phonons with their ground state (12 atoms, 320 k-points): 21 min on 16 vCPUs (AMD EPYC)."]}}